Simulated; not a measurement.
{"formula": "LaTaN3", "space_group": "C2/m", "property": "Bader charges", "method": {"name": "r²SCAN, with Bader's analysis of the density", "program": "our DFT code", "known_error": "In our tests on over 100 crystals, our DFT code's and VASP's mean charges of an element differed by 0.01 e in the median, and by about 0.3 e at most, in perchlorates, where our DFT code's match a calculation with all the electrons."}, "notes": ["Sites are numbered by element in the order of the structure's list, and are given only where an element's atoms differ by 0.05 e or more.", "A Bader charge is not an oxidation state: in a salt it's usually smaller, and in an alloy it also counts how the atoms share the space.", "Our own script averages the atoms' charges, and gives any maximum of the density on a bond between two like atoms of a non-metal or metalloid to those atoms.", "The values leave out spin–orbit coupling.", "The remaining notes are on the crystal's structure and ground state.", "The gap in r²SCAN is typically 20 to 30% too narrow, by our tests."], "caution": "The crystal's structure or ground state is in some doubt; see the notes after the results.", "values": {"mean_charges_e": {"La": 1.97, "Ta": 2.53, "N": -1.5}, "charges_of_unlike_sites_e": {"N1": -1.69, "N2": -1.65, "N3": -1.16}, "mean_basin_volumes_Å3": {"La": 20.1, "Ta": 10.7, "N": 14.4}}, "structure": {"cell": {"a": 11.866, "b": 4.003, "c": 6.441, "beta": 104.26}, "sites": [["La", "4i", 0.1186, 0, 0.3364], ["Ta", "4i", 0.3492, 0, 0.1174], ["N", "4i", 0.1697, 0, 0.9748], ["N", "4i", 0.3389, 0, 0.4051], ["N", "4i", 0.4762, 0, 0.8814]], "relaxed_in": "r²SCAN", "starting_structure": "a calculated one from the Alexandria database"}, "ground_state": {"method": "r²SCAN", "program": "our DFT code", "energy_above_hull_meV_per_atom": 89, "magnetic_order": "none"}, "notes_on_the_results": {"notes": ["The remaining notes are on the crystal's structure and ground state.", "Another structure of this formula, one from the Materials Project in space group P2_1/c, lies 29 meV per atom below the crystal."]}, "run_times": {"this_property": ["Our DFT code, r²SCAN single point with Bader charges (10 atoms, 288 k-points): 29 s on 4 vCPUs (Intel Xeon)."]}}